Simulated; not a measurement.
{"formula": "NaMo3O4(PO4)3", "space_group": "P-1", "property": "magnetic ground state among collinear orders", "method": {"name": "r²SCAN+U (U = 2.7 eV on Mo)", "program": "dft", "known_error": "On oxides and halides with a U in our tests, it told rightly whether a magnet has a net moment or is an antiferromagnet in 158 of 184, missed measured ordered moments by 0.3 μB on average, and gave an order to 10 of 11 that really have none. Its competing phases and elements may have used any of our builds. Put on one zero, their energies agreed within 0.13 meV per atom in nine of ten, but about one magnetic run in fifty ended in another state."}, "notes": ["The moments are spins alone, and a site's is that within a sphere whose radius is about 0.4 of its atom's shortest bond. That holds only a third to three quarters of a 4d or 5d ion's spin.", "A label such as Mo1 counts that element's sites, in the structure's order.", "The gap in r²SCAN+U may be too narrow, but a U on Mo or W can also open a gap in a crystal that is really a metal.", "A U can give moments to a compound with one d electron that really has none, as it does the metal SrVO₃, and VO₂, whose ions really pair."], "caution": "Some of these results are doubtful; see the notes after them.", "structure": {"cell": {"a": 6.421, "b": 7.596, "c": 12.842, "alpha": 79.6, "beta": 78.93, "gamma": 82.52}, "sites": [["Na", "2i", 0.0909, 0.3117, 0.3252], ["Mo", "2i", 0.0863, 0.2536, 0.8375], ["Mo", "2i", 0.2966, 0.7871, 0.4613], ["Mo", "2i", 0.4372, 0.7956, 0.8542], ["P", "2i", 0.0769, 0.1613, 0.1021], ["P", "2i", 0.1892, 0.1484, 0.5795], ["P", "2i", 0.4399, 0.5141, 0.6839], ["O", "2i", 0.0197, 0.248, 0.5138], ["O", "2i", 0.0811, 0.9603, 0.101], ["O", "2i", 0.1029, 0.5773, 0.1806], ["O", "2i", 0.1226, 0.2656, 0.9885], ["O", "2i", 0.1372, 0.7648, 0.835], ["O", "2i", 0.1209, 0.1739, 0.6964], ["O", "2i", 0.2116, 0.9455, 0.5797], ["O", "2i", 0.2497, 0.1933, 0.1641], ["O", "2i", 0.2789, 0.5912, 0.6105], ["O", "2i", 0.2935, 0.9669, 0.3645], ["O", "2i", 0.3418, 0.3891, 0.7837], ["O", "2i", 0.3584, 0.5821, 0.3756], ["O", "2i", 0.3602, 0.0206, 0.8576], ["O", "2i", 0.3957, 0.231, 0.5264], ["O", "2i", 0.4037, 0.6901, 0.9809], ["O", "2i", 0.4791, 0.332, 0.2726]], "relaxed_in": "r²SCAN+U (U = 2.7 eV on Mo)", "starting_structure": "a measured one from the Crystallography Open Database"}, "values": {"magnetic_order": "ferrimagnetic", "kind_of_order_is_decided_in_this_method": true, "net_moment_μB_per_formula_unit": 0.0, "site_moments_μB": {"Mo1": 0.42, "Mo2": -0.43, "O3": -0.09, "O10": 0.1}, "list_of_orders": [{"order": "spins opposed in none of the Mo2–Mo2 pairs at 4.74 Å, all at 4.76 Å, all at 4.83 Å and all of the Mo1–Mo2 pairs at 4.98 Å", "energy_meV_per_magnetic_atom": -3.9}, {"order": "spins opposed in none of the Mo2–Mo2 pairs at 4.74 Å, all at 4.76 Å, none at 4.83 Å and all of the Mo1–Mo2 pairs at 4.98 Å", "energy_meV_per_magnetic_atom": -3.9}, {"order": "spins opposed in all of the Mo2–Mo2 pairs at 4.74 Å, none at 4.76 Å, all at 4.83 Å and all of the Mo1–Mo2 pairs at 4.98 Å", "energy_meV_per_magnetic_atom": -3.9}, {"order": "the ground state's order (spins opposed in none of the Mo2–Mo2 pairs at 4.74 Å, none at 4.76 Å, none at 4.83 Å and all of the Mo1–Mo2 pairs at 4.98 Å)", "energy_meV_per_magnetic_atom": -3.3}, {"order": "parallel spins", "energy_meV_per_magnetic_atom": 0}]}, "ground_state": {"method": "r²SCAN+U", "program": "dft", "energy_above_hull_meV_per_atom": 3}, "notes_on_the_results": {"notes": ["By their coarse meshes of k-points, the list's energies can be several meV off.", "Its opposed Mo moments are equal, as in an antiferromagnet, and it counts as ferrimagnetic only because no symmetry relates their sites. Spins are parallel out to 4.83 Å, and opposed in all of the Mo1–Mo2 pairs at 4.98 Å and in all at 5.01 Å.", "No state is clearly lower than this one, of those found from 35 collinear starts. The list's distances and energies, per magnetic atom, are from rougher runs with fewer k-points, on the structure relaxed from parallel spins. With the full k-points, and relaxed only where that promised a gain, this state lies 3.3 meV per magnetic atom below parallel spins. Relaxing this order promised next to no gain, so its structure is the one to which the parallel start relaxed. The list leaves out further states, from −3.9 up. The atoms that count as magnetic here are 2/3 of the Mo.", "The electrons with a U may settle in several states, and this is the lowest that a search found in this cell."]}}